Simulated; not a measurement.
{"formula": "Sc3ZnIn3", "space_group": "C2/m", "property": "magnetic ground state among collinear orders", "method": {"name": "r²SCAN", "program": "dft", "known_error": "On metals with no moment on V to Ni or in an f shell in our tests, it told rightly whether a magnet has a net moment or is an antiferromagnet in 4 of 7, gave moments to 7 of 18 that have no magnetic order, and made weak magnets' moments several times too large. Its competing phases and elements may have used any of our builds. Put on one zero, their energies agreed within 0.13 meV per atom in nine of ten, but about one magnetic run in fifty ended in another state."}, "notes": ["The moments are spins alone, and a site's is that within a sphere whose radius is about 0.4 of its atom's shortest bond.", "A label such as Sc1 counts that element's sites, in the structure's order.", "The polarisation is averaged over about 0.1 eV.", "r²SCAN can give a metal moments that are too large, or that the real one lacks, and can choose the wrong order."], "caution": "Some of these results are doubtful; see the notes after them.", "values": {"magnetic_order": "ferromagnetic", "kind_of_order_is_decided_in_this_method": false, "net_moment_μB_per_formula_unit": 0.84, "magnetisation_T": 0.062, "site_moments_μB": {"Sc1": 0.39, "Sc2": 0.07}, "spin_polarisation_at_fermi_level_percent": 19, "list_of_orders": [{"order": "parallel spins", "energy_meV_per_magnetic_atom": 0}, {"order": "spins opposed in none of the Sc1–Sc1 pairs at 3.14 Å, none at 3.63 Å and half at 6.81 Å", "energy_meV_per_magnetic_atom": 1.8}, {"order": "spins opposed in none of the Sc1–Sc1 pairs at 3.14 Å, none at 3.63 Å and all at 6.81 Å", "energy_meV_per_magnetic_atom": 9.0}, {"order": "spins opposed in none of the Sc1–Sc1 pairs at 3.14 Å, all at 3.63 Å and half at 6.81 Å", "energy_meV_per_magnetic_atom": 31}, {"order": "spins opposed in all of the Sc1–Sc1 pairs at 3.14 Å, none at 3.63 Å and half at 6.81 Å (0.2 μB on Sc)", "energy_meV_per_magnetic_atom": 43}]}, "structure": {"cell": {"a": 9.799, "b": 9.473, "c": 6.771, "beta": 90.55}, "sites": [["Sc", "4i", 0.0021, 0, 0.2679], ["Sc", "8j", 0.2487, 0.2347, 0.736], ["Zn", "4i", 0.2692, 0, 0.4686], ["In", "4g", 0, 0.2776, 0], ["In", "4h", 0, 0.311, 0.5], ["In", "4i", 0.2712, 0, 0.026]], "relaxed_in": "r²SCAN", "starting_structure": "a calculated one from the Alexandria database"}, "ground_state": {"method": "r²SCAN", "program": "dft", "energy_above_hull_meV_per_atom": 111}, "notes_on_the_results": {"notes": ["By their coarse meshes of k-points, the list's energies can be several meV off.", "The magnetic order is undecided, since the lowest states are too close to rank with confidence. One of them has opposed spins and no net moment, and the values are for another.", "This is the lowest state found from 13 collinear starts. The list's distances and energies, per magnetic atom, are from rougher runs with fewer k-points, on the structure relaxed from parallel spins. With the two compared states relaxed and with the full k-points, the best other state lies 2.4 meV per magnetic atom higher. The list leaves out further states, from +34 up. The atoms that count as magnetic here are 1/3 of the Sc."]}}